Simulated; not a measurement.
{"formula": "DyPd2Ge", "space_group": "Pnma", "property": "Bader charges", "method": {"name": "r²SCAN, with Bader's analysis of the density", "program": "our DFT code", "known_error": "In our tests on ten compounds of lanthanides with 4f in the core, our DFT code's charge on the lanthanide was 0.03 to 0.08 e higher than VASP's, and no other element's differed by more."}, "notes": ["A Bader charge is not an oxidation state: in a salt it's usually smaller, and in an alloy it also counts how the atoms share the space.", "Our own script averages the atoms' charges, and gives any maximum of the density on a bond between two like atoms of a non-metal or metalloid to those atoms.", "Electrons between the atoms, as in an electride, count as an atom's unless the density has a maximum there.", "The remaining notes are on the crystal's structure and ground state.", "Dy is calculated as trivalent, with its 4f electrons held in the core, so their moment and levels are left out. Its PAW file is pslibrary's, regenerated with an added f projector that was set by agreement with VASP."], "structure": {"cell": {"a": 7.355, "b": 7.065, "c": 5.572}, "sites": [["Dy", "4c", 0.0286, 0.25, 0.1468], ["Pd", "8d", 0.182, 0.0514, 0.5865], ["Ge", "4c", 0.3794, 0.25, 0.8546]], "relaxed_in": "r²SCAN", "starting_structure": "a calculated one from the Materials Project"}, "values": {"mean_charges_e": {"Dy": 1.67, "Pd": -0.76, "Ge": -0.16}, "mean_basin_volumes_Å3": {"Dy": 16.2, "Pd": 19.9, "Ge": 16.3}}, "ground_state": {"method": "r²SCAN", "program": "our DFT code", "energy_above_hull_meV_per_atom": 0, "magnetic_order_without_4f_moments": "none"}, "run_times": {"this_property": ["Our DFT code, r²SCAN single point with Bader charges (16 atoms, 300 k-points): 25 s on 16 vCPUs (AMD EPYC)."]}}